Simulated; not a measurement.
{"material": "amorphous Hf₆₁La₂₁Lu₁₈ oxide", "family": "amorphous high-κ oxides", "design": {"base": "Hf", "second": "Lu", "second_percent": 18, "third": "La", "third_percent": 21, "fourth": null, "fourth_percent": 0, "nitrogen": 0}, "nominal_atomic_percent": {"Hf": 21.75, "La": 7.49, "Lu": 6.42, "O": 64.35}, "method": "One cell of this glass, which learned potentials quenched from the melt and DFT then relaxed. One cell's values scatter about the glass's. Springs kept the hot anions from pairing. So fast a quench leaves more disorder than a real glass has, and the composition may really crystallise or unmix. VASP then calculated the cells in r²SCAN+rVV10 at one k-point, without spin. A cell counts as relaxed if no force is over 0.15 eV/Å. A learned potential proposes how the ions follow a strain or a field, and directions in which it slides are pinned. That can leave one cell's modulus a fifth too high. The moduli are Voigt's averages, an upper bound. Neighbours are counted within 1.32 times the cation's usual distance to its three nearest anions, and their means are over the cations. The mean bond length averages each kind of bond's median. The formation energy is from the elements' crystals and molecules, whose runs had their own cutoff and k-meshes, with no correction. The electrons' responses are plain r²SCAN's. The spectrum is of independent electrons on a finer mesh, with the empty bands raised by HSE06's shift. Tauc's line is fitted where α is 30,000 to 200,000 per cm, and no gap is given where it ends well below the cells' lowest transitions. The index is at 633 nm, from ε∞ in a finite field, with that spectrum's dispersion.", "check_against_measurements": {"summary": "Against measurements on dense films and bulk glasses of oxides and oxynitrides, this method's mean error, and its root-mean-square error in a change, were: density 1% low and 5% (45 cases); Young's modulus 18% low and 21% (29 cases); index 1% high and 3% (34 cases); dielectric constant κ 3% low and 37% (76 cases); Tauc gap 13% low and 23% (31 cases, and 1 with no value). Over amorphous materials of all sorts, they were 1% high and 2% for 50 bond lengths, and 1% high and 13% for 53 coordination numbers. No formation energy or thermal conductivity was compared.", "properties": {"density": {"bar": "met", "least_change_taken_as_resolved": "12%"}, "Young's modulus": {"bar": "missed, with an error in a change of 21% (23% among films), against a bar of 11% and 64% for predicting no change", "least_change_taken_as_resolved": "26%"}, "refractive index": {"bar": "missed, with an error in a change of 4.1% among films, against a bar of 3.5% and 19% for predicting no change", "least_change_taken_as_resolved": "7%"}, "dielectric constant κ": {"bar": "missed, with an error in a change of 37% (45% among films), against a bar of 15% and 90% for predicting no change", "least_change_taken_as_resolved": "57%"}, "Tauc gap": {"bar": "missed, with an error in a change of 23%, against a bar of 9% and 39% for predicting no change", "least_change_taken_as_resolved": "26%"}, "mean bond length": {"bar": "missed, with an error in a change of 2.7% among films, against a bar of 2% and 22% for predicting no change", "least_change_taken_as_resolved": "4%"}, "mean coordination number": {"bar": "missed, with an error in a change of 13% (15% among films), against a bar of 10% and 69% for predicting no change", "least_change_taken_as_resolved": "17%"}}}, "atoms_in_the_cell": {"Hf": 22, "La": 8, "Lu": 6, "O": 65}, "density_g_per_cm3": 8.65, "youngs_modulus_gpa": 117.664, "mean_coordination": 6.389, "mean_bond_length_angstrom": 2.222, "formation_energy_ev_per_atom": -3.776, "static_dielectric_constant": 19.698, "refractive_index": 2.059, "tauc_gap_ev": 5.557, "bulk_modulus_gpa": 110.352, "shear_modulus_gpa": 44.493, "electronic_dielectric_constant": 4.12, "hse06_gap_between_levels_at_gamma_ev": 5.436, "failures": [], "structure_from_the_learned_potential": {"cubic_cell_side_angstrom": 11.152, "positions_angstrom": {"Hf": [[10.339, 3.338, 4.998], [5.421, 1.812, 6.69], [2.001, 5.101, 3.836], [4.682, 1.146, 0.809], [7.287, 7.988, 5.713], [8.181, 0.268, 5.921], [1.11, 2.102, 2.616], [0.415, 4.827, 8.302], [5.673, 6.68, 2.315], [7.43, 5.02, 4.911], [1.795, 8.059, 2.714], [8.517, 5.463, 10.448], [8.478, 3.324, 7.756], [6.432, 7.907, 10.805], [6.073, 3.72, 10.754], [3.344, 8.744, 10.711], [1.864, 7.986, 8.024], [10.484, 10.77, 3.422], [0.31, 10.267, 0.04], [10.736, 2.18, 10.744], [4.797, 9.34, 7.731], [2.392, 3.074, 6.516]], "La": [[4.792, 5.183, 7.791], [8.123, 2.203, 2.121], [5.671, 10.287, 3.505], [2.555, 10.796, 5.254], [4.67, 3.151, 3.649], [10.703, 7.427, 5.41], [2.554, 4.581, 0.094], [11.028, 0.066, 7.696]], "Lu": [[8.734, 8.765, 8.644], [3.108, 0.953, 9.182], [10.291, 5.23, 2.212], [4.029, 7.417, 4.99], [8.151, 10.141, 1.176], [7.725, 0.69, 9.547]], "O": [[1.103, 9.313, 6.659], [1.309, 3.038, 4.571], [4.064, 2.81, 7.83], [0.789, 0.751, 9.812], [6.416, 0.257, 1.495], [2.378, 4.687, 7.906], [0.356, 6.705, 7.609], [4.966, 8.28, 9.509], [6.669, 8.829, 7.512], [6.945, 8.406, 1.554], [10.412, 1.851, 3.508], [8.422, 6.746, 4.505], [2.788, 9.691, 8.811], [3.337, 4.598, 5.321], [9.53, 2.058, 9.01], [3.607, 7.481, 7.201], [9.287, 1.992, 6.124], [2.221, 7.254, 9.887], [6.003, 1.766, 10.28], [0.234, 8.86, 3.591], [7.486, 9.718, 10.278], [5.62, 2.992, 1.459], [1.201, 6.136, 2.1], [7.78, 7.102, 9.554], [6.296, 4.985, 3.249], [10.67, 9.48, 9.513], [3.285, 2.298, 10.924], [6.985, 4.212, 8.909], [0.512, 0.932, 1.061], [8.556, 0.068, 3.017], [1.9, 1.179, 7.222], [0.714, 3.754, 10.011], [7.219, 1.648, 7.622], [10.059, 10.695, 5.355], [1.735, 9.096, 0.854], [4.535, 7.714, 0.833], [9.011, 7.978, 6.753], [8.671, 10.745, 7.787], [9.726, 6.255, 0.535], [9.584, 4.774, 8.88], [3.823, 6.152, 3.033], [4.519, 4.807, 10.13], [7.471, 9.781, 4.946], [3.757, 1.804, 5.418], [10.22, 9.795, 1.465], [3.884, 10.751, 10.905], [4.804, 0.186, 7.872], [4.509, 9.486, 5.741], [0.283, 3.511, 6.854], [8.132, 3.676, 0.223], [3.298, 9.054, 3.518], [6.082, 6.33, 6.007], [10.969, 3.371, 1.386], [4.034, 1.005, 2.695], [1.286, 0.285, 3.502], [6.194, 3.64, 5.964], [2.529, 3.641, 2.385], [9.072, 0.915, 0.164], [8.841, 3.992, 3.606], [6.621, 5.924, 0.431], [6.409, 1.004, 5.033], [8.976, 4.538, 6.205], [5.857, 7.871, 3.906], [1.908, 7.014, 4.613], [11.119, 5.199, 4.275]]}}, "structure_relaxed_by_dft": {"cubic_cell_side_angstrom": 11.102, "positions_angstrom": {"Hf": [[10.353, 3.286, 4.876], [5.407, 1.791, 6.654], [1.985, 5.107, 3.767], [4.581, 1.173, 0.756], [7.226, 7.944, 5.72], [8.137, 0.277, 5.843], [1.416, 2.005, 2.541], [0.352, 4.737, 8.159], [5.674, 6.633, 2.32], [7.468, 5.0, 4.901], [1.813, 8.066, 2.703], [8.509, 5.387, 10.327], [8.34, 3.308, 7.611], [6.403, 7.828, 10.764], [6.048, 3.749, 10.768], [3.327, 8.689, 10.685], [1.778, 7.927, 8.046], [10.457, 10.79, 3.371], [0.273, 10.194, 0.044], [10.662, 2.163, 10.737], [4.748, 9.264, 7.734], [2.412, 3.069, 6.434]], "La": [[4.769, 5.164, 7.819], [8.01, 2.179, 2.187], [5.569, 10.183, 3.553], [2.482, 10.648, 5.347], [4.609, 3.193, 3.598], [10.645, 7.41, 5.343], [2.405, 4.65, 0.037], [10.911, 0.156, 7.648]], "Lu": [[8.713, 8.698, 8.621], [3.039, 0.938, 9.108], [10.266, 5.167, 2.093], [4.018, 7.289, 5.014], [8.058, 10.085, 1.221], [7.689, 0.683, 9.509]], "O": [[1.05, 9.264, 6.679], [1.395, 3.059, 4.447], [4.066, 2.819, 7.76], [0.754, 0.743, 9.787], [6.231, 0.219, 1.596], [2.342, 4.644, 7.869], [0.324, 6.639, 7.534], [4.924, 8.161, 9.478], [6.623, 8.762, 7.523], [6.943, 8.296, 1.577], [10.424, 1.835, 3.418], [8.373, 6.736, 4.46], [2.781, 9.623, 8.789], [3.361, 4.636, 5.292], [9.433, 2.06, 8.969], [3.534, 7.422, 7.218], [9.243, 1.996, 6.061], [2.171, 7.188, 9.905], [5.964, 1.769, 10.269], [0.268, 8.878, 3.578], [7.426, 9.644, 10.262], [5.628, 2.935, 1.495], [1.202, 6.163, 2.052], [7.709, 7.02, 9.485], [6.267, 4.924, 3.281], [10.657, 9.402, 9.433], [3.217, 2.315, 10.814], [6.941, 4.174, 8.946], [0.505, 0.855, 1.114], [8.47, 0.064, 3.076], [1.9, 1.174, 7.177], [0.618, 3.725, 9.887], [7.186, 1.54, 7.558], [10.007, 10.648, 5.312], [1.724, 9.071, 0.862], [4.527, 7.692, 0.861], [8.961, 7.909, 6.721], [8.628, 10.662, 7.726], [9.812, 6.201, 0.361], [9.479, 4.724, 8.717], [3.82, 6.144, 3.013], [4.488, 4.82, 10.161], [7.356, 9.746, 4.967], [3.768, 1.785, 5.358], [10.13, 9.712, 1.47], [3.858, 10.688, 10.847], [4.764, 0.176, 7.813], [4.493, 9.375, 5.75], [0.331, 3.403, 6.722], [8.194, 3.663, 0.294], [3.327, 9.055, 3.491], [6.045, 6.277, 6.001], [0.054, 3.373, 1.336], [3.511, 1.277, 2.474], [1.305, 0.295, 3.633], [6.408, 3.633, 6.176], [2.615, 3.769, 2.308], [9.013, 0.887, 0.205], [8.805, 3.962, 3.558], [6.615, 5.842, 0.454], [6.384, 1.098, 4.925], [9.042, 4.537, 6.133], [5.842, 7.813, 3.919], [1.893, 7.01, 4.581], [11.061, 5.176, 4.193]]}}, "run_times": ["melt and quench on the learned potential PET-MAD-S 1.6 (with VASP's single points, to correct its pressure), 6 runs (101 atoms): 7,529 to 10,247 s each on 4 vCPUs (AMD EPYC).", "r²SCAN+rVV10 relaxation in VASP, 6 runs (101 atoms): 1,767 to 10,335 s each on 16 vCPUs (AMD EPYC, Intel Xeon).", "r²SCAN response to a field in VASP, 4 runs (101 atoms): 3,349 to 4,864 s each on 16 vCPUs (AMD EPYC).", "r²SCAN+rVV10 force constants in VASP, 4 runs (101 atoms): 1,412 to 4,307 s each on 16 vCPUs (AMD EPYC).", "r²SCAN+rVV10 elastic constants in VASP, 6 runs (101 atoms): 1,940 to 11,593 s each on 16 vCPUs (AMD EPYC).", "HSE06 levels in VASP, 4 runs (101 atoms): 502 to 1,050 s each on 16 vCPUs (AMD EPYC).", "r²SCAN optical spectrum in VASP, 4 runs (101 atoms): 951 to 1,611 s each on 16 vCPUs (AMD EPYC, Intel Xeon)."]}